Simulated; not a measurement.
{"formula": "ZnGeO3", "space_group": "R3c", "property": "point defect", "of": {"defect": "Sb on Ge's site"}, "method": {"name": "DD-RSH-CAM supercell at one k-point, with the atoms held where r²SCAN left them after a search in PBEsol, and corrected for its size", "program": "VASP 6.6.1, with our DFT code for the band gap and the permittivities, and pydefect 0.10.1 for the correction", "known_error": "Seventeen donors' levels were 0.19 eV from measured ones on average, but the six deeper than 0.1 eV were 0.4 off and the worst 1.7."}, "notes": ["Charges from +1 to −1 were calculated, in a supercell of 80 atoms whose images lie 10.0 Å apart. There, at one mean-value k-point, away from Γ, VASP relaxed eleven defect structures with PBEsol, and then, with r²SCAN, the best at each charge that the defect held. A relaxation stops, often at its first step in the second functional, once it is predicted to gain under 4 meV more in the first or 8 meV in the second, and that gain is counted. One that runs out of steps may have up to 50 meV left. The size correction (after Kumagai and Oba) uses a static permittivity of 14 to 26 by axis.", "Only the nearest neighbours are listed, so longer bonds may be left out.", "The remaining notes are on the crystal's structure and ground state.", "The gap of an oxide of Zn, Cd, In or tetravalent Sn in r²SCAN is often half the real one."], "caution": "Some of these results are doubtful; see the notes after them.", "values": {"host_band_gap_eV": 4.96, "stable_charges": [1, 0], "transition_levels": [{"charges": "+1/0", "above_valence_band_eV": 4.95, "below_conduction_band_eV": 0.01, "kind": "shallow donor"}]}, "structure": {"cell": {"a": 5.016, "c": 13.051}, "sites": [["Zn", "6a", 0, 0, 0], ["Ge", "6a", 0, 0, 0.2238], ["O", "18b", 0.0542, 0.345, 0.2967]], "relaxed_in": "r²SCAN", "starting_structure": "a calculated one from the Open Quantum Materials Database"}, "ground_state": {"method": "r²SCAN", "program": "our DFT code", "energy_above_hull_meV_per_atom": 81, "magnetic_order": "none"}, "notes_on_the_results": {"notes": ["VASP then ran DD-RSH-CAM on three of the defect's structures and on the perfect cell, with the atoms held. Those are the states that were stable in r²SCAN or might become so, and the hybrid hasn't tested any other charge. The valence-band top is the perfect cell's highest level, moved by r²SCAN's step from its k-point to the true top, and the gap of 5.0 eV is DD-RSH-CAM's by our DFT code. DD-RSH-CAM's share of exact exchange falls from 100% at short range to 23% at long range, which is the inverse of the crystal's electronic permittivity, and is half way between at 0.3 Å.", "As the Fermi level rises through the gap, the defect's charge goes from +1 to 0. (+1/0) is shallow: no deeper state of its electron was found, and a hydrogen-like model with a calculated band mass of 0.26 free-electron masses binds it by roughly 0.012 eV. No negative state was found to be stable in the gap (though the crossing (+1/−1) lies only 0.33 eV inside the conduction band).", "Counting from the valence-band top, the study from r²SCAN's energies, in HSE06's gap of 3.7 eV, has (+1/0) shallow, about 0.012 eV from the conduction-band bottom by a hydrogen-like model.", "At a charge of +1, it has 6 O at 1.95 to 1.99 Å, where Ge had 6 O at 1.87 to 1.95 Å.", "In DD-RSH-CAM some of the charge is in a band at a charge of 0, so that state is left out.", "At a charge of −1 the extra electrons spread widely from each of the search's usual starting structures that settled in PBEsol, whose conduction band lies too low. So four distorted starting structures were relaxed again at a k-point where that band lies 0.81 eV higher. The lowest structure that kept those electrons localised was relaxed in r²SCAN at the usual k-point, and kept them there too.", "These further numbers aren't settled. A state at a charge of 0 isn't counted, since some of the charge is in a band. If it is counted, then by DD-RSH-CAM's own states, at +1, 0 and −1, (+1/0) lies 0.33 eV inside the conduction band. The energy of so spread an electron depends on the cell. At its one k-point, the perfect crystal's lowest empty level lies 0.94 eV above the conduction-band bottom, and the electron gains up to 0.45 eV by exchange with itself.", "A shallow level's depth isn't the hybrid's own, since the model takes its mass and permittivity from the study in r²SCAN. In our tests on nine oxides of Zn, Cd or main-group metals, DD-RSH-CAM's gap was always wider than the measured one, by 0.7 eV on average. So this gap may be too wide, and levels may lie nearer one edge or both than is given.", "The remaining notes are on the crystal's structure and ground state.", "Another structure of this formula, one from the Materials Project in space group R-3, lies 65 meV per atom below the crystal."]}, "run_times": {"this_property": ["Our DFT code, r²SCAN DFPT permittivity and Born charges with their ground state (10 atoms, 162 k-points, further k-points of its own for the field's response): 9 s on 16 vCPUs (AMD EPYC).", "Our DFT code, RPA@r²SCAN dielectric matrix at one q-point with its ground state (10 atoms, 9 k-points, 851 empty bands, 150 eV screening cutoff): 18 s on 4 vCPUs (AMD EPYC).", "Our DFT code, DD-RSH-CAM single point (10 atoms, 98 k-points): 17 s on 16 vCPUs (AMD EPYC).", "Our DFT code, DD-RSH-CAM's screened stand-in single point with band energies (10 atoms, 98 k-points, bands at 1 k-point): 28 s on 16 vCPUs (AMD EPYC).", "Our DFT code, r²SCAN single point (10 atoms, 98 k-points): 5 s on 4 vCPUs (Intel Xeon 6975P-C).", "Our DFT code, HSE06 single point (10 atoms, 98 k-points): 15 s on 16 vCPUs (AMD EPYC).", "Our DFT code, r²SCAN single point with band energies (10 atoms, 6×6×6 k-mesh, bands at 4 k-points): 7 s on 4 vCPUs (AMD EPYC).", "Our DFT code, r²SCAN DFPT Γ-point phonons, permittivity and Born charges with their ground state (10 atoms, 162 k-points, further k-points of its own for the field's response): 2.2 min on 4 vCPUs (AMD EPYC 7R43).", "pydefect, finite-size charge corrections, 17 runs: 2 to 3 s each on 4 vCPUs, summing to 36 s.", "Its runs, timed or not, include those on the perfect crystal, and the semilocal search for the defect's structures."]}}